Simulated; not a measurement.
{"formula": "FrCuGaF6", "space_group": "Imma", "property": "relaxed structure and formation energy", "method": {"name": "r²SCAN", "program": "dft", "known_error": "On oxides and halides in our tests, it missed measured formation enthalpies by 0.07 eV per atom and volumes by 1% on average."}, "notes": ["A learned potential took the relaxation's first steps, and DFT finished it. No distortion of lower symmetry was looked for, except any that an order of spins or orbitals brings, so the crystal may be unstable against one.", "The values with spin–orbit coupling rest on a further run, with no atom moved and the spins started along c. All the others leave it out.", "The hull is built from a list of measured and predicted phases of these elements, in the same method. Most of those were relaxed by a learned potential and then loosely by DFT, which in a few left the potential's cell as it was.", "A label such as F1 counts that element's sites, in the structure's order.", "Our list of phases has no other structure of this formula, so none was compared.", "Nearly all the compounds of Fr from which the hull is built are copies of like elements' compounds, so a missing competing phase is likelier than usual.", "Francium has no stable isotope, so this crystal is radioactive.", "r²SCAN can choose the wrong magnetic order, or give one to a crystal that really has none."], "caution": "Some of these results are doubtful; see the notes after them.", "structure": {"cell": {"a": 7.093, "b": 7.413, "c": 10.506}, "sites": [["Fr", "4e", 0, 0.25, 0.6231], ["Cu", "4c", 0.25, 0.25, 0.25], ["Ga", "4a", 0, 0, 0], ["F", "4e", 0, 0.25, 0.3125], ["F", "4e", 0, 0.25, 0.9439], ["F", "16j", 0.1885, 0.047, 0.12]], "relaxed_in": "r²SCAN", "before_relaxation": {"source": "a guess, made by putting other elements into another crystal's structure, with its cell estimated from like compounds, by learned potentials and a fit to DFT's volumes", "space_group": "Imma", "cell": {"a": 7.197, "b": 7.396, "c": 10.511}, "sites": [["Fr", "4e", 0, 0.25, 0.6188], ["Cu", "4c", 0.25, 0.25, 0.25], ["Ga", "4a", 0, 0, 0], ["F", "4e", 0, 0.25, 0.3064], ["F", "4e", 0, 0.25, 0.9404], ["F", "16j", 0.19, 0.0463, 0.1198]]}}, "values": {"formation_energy_eV_per_atom": -2.635, "energy_above_hull_meV_per_atom": 0, "band_gap_eV": 1.16, "gap_is_direct": false, "least_direct_gap_eV": 1.19, "density_g_per_cm3": 5.65, "volume_Å3_per_atom": 15.34, "magnetic_order": "antiferromagnetic", "kind_of_order_is_decided_in_this_method": true, "net_moment_μB_per_formula_unit": 0.0, "formation_energy_with_spin_orbit_eV_per_atom": -2.634, "band_gap_with_spin_orbit_eV": 1.15, "dimensions_of_bonding": 3, "is_polar": false, "nearest_neighbours_Å": {"Ga–F": 1.87, "Cu–F": 1.89, "Fr–F": 3.12}, "neighbours": {"Fr": "18 F at 3.12 to 3.77 Å", "Cu": "6 F (2 at 1.89 and 4 at 2.08 Å) [CuF₆ octahedron]", "Ga": "6 F (4 at 1.87 and 2 at 1.94 Å) [GaF₆ octahedron]", "F1": "2 Cu at 1.89 Å (139° apart) and 1 Fr at 3.26 Å", "F2": "2 Ga at 1.94 Å (145° apart) and 3 Fr (1 at 3.37 and 2 at 3.62 Å)", "F3": "1 Ga at 1.87 Å, 1 Cu at 2.08 Å (Ga–F–Cu 137°) and 3 Fr (1 at 3.12, 1 at 3.70 and 1 at 3.73 Å)"}, "shortest_distances_of_other_pairs_Å": {"Cu–Cu": 3.55, "Cu–Ga": 3.67, "Ga–Ga": 3.71}, "lowest_mixture_of_other_formulas": [{"formula": "FrGaF4", "space_group": "P-62m", "share_of_atoms": 0.667, "formation_energy_eV_per_atom": -2.993, "structure_is_by_analogy": true}, {"formula": "CuF2", "space_group": "P2_1/c", "share_of_atoms": 0.333, "formation_energy_eV_per_atom": -1.833, "structure_is_from": "the Materials Project"}], "energy_above_that_mixture_meV_per_atom": -29}, "notes_on_the_results": {"notes": ["Through its 6 F, Cu shares corners with 2 Cu (Cu–F–Cu 139°) and 4 Ga. Through its 6 F, Ga shares corners with 4 Cu and 2 Ga (Ga–F–Ga 145°). That count leaves out Fr.", "The formation energy is relative to bcc Fr (a calculated form, as the solid has never been made), fcc Cu, α-Ga and F₂ molecules.", "The relaxed crystal is itself among the listed phases, one built by analogy with a form of CsCuGaF₆.", "The band gap is indirect, from Γ to the zone-boundary point k = (0.5, 0, 0.5). The least direct gap lies at the zone-boundary point k = (0.5, 0, 0.5). Here k is in the reciprocal axes of the conventional cell.", "Without a U, the gap in r²SCAN of a compound with moments on an open d shell can be several times too narrow."]}, "run_times": {"relaxation_and_ground_state": ["The learned potential PET-MAD, first guess at the structure, which DFT may not use (18 atoms): 19 s on 4 vCPUs (AMD EPYC).", "r²SCAN single point, 4 runs (18 atoms): from 24 s (72 k-points, light settings) to 62 s (4×4×4 k-mesh, spin-polarised, light settings) on 4 vCPUs, summing to 2.8 min.", "r²SCAN single point, 10 runs (spin-polarised): from 16 s (18 atoms, 72 k-points, light settings) to 4.5 min (36 atoms, 36 k-points, light settings) on 16 vCPUs (Intel Xeon), summing to 12 min.", "r²SCAN relaxation, 2 runs (18 atoms, spin-polarised): 85 s (72 k-points, 6 steps) and 85 s (45 k-points, 5 steps) on 16 vCPUs (Intel Xeon).", "r²SCAN single point with band energies, 3 runs (18 atoms, spin-polarised): from 15 s (3×3×3 k-mesh, bands at 16 k-points) to 72 s (144 k-points, bands at 79 k-points) on 16 vCPUs, summing to 2.3 min.", "r²SCAN+SOC single point with band energies (18 atoms, 3×3×3 k-mesh, bands at 16 k-points): 1.8 min on 16 vCPUs (Intel Xeon).", "Together these used 5.3 vCPU-hours."]}}